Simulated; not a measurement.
{"formula": "Zr2O(PO4)2", "space_group": "C2/m", "property": "surface energy and band edges", "of": {"face": "(2 0 -1)", "termination": "O, with O at 0.27 Å and P at 0.60 Å beneath it as cut"}, "method": {"name": "r²SCAN on a slab, with HSE06 for the band edges that are marked so", "program": "dft", "known_error": "In our tests on ten faces, ionisation energies were on average 0.4 eV off in HSE06 and 0.8 in r²SCAN, and up to 1.1 and 1.7 too low (MgO), and seven faces' affinities 0.3 and 0.4 eV off on average, and up to 0.9 and 1.2; the surface energy is untested."}, "notes": ["The band edges are the crystal's own, and leave out the face's states in the gap.", "The cut breaks 4.0 P–O (1.56 Å) and 4.0 Zr–O (2.31 Å) bonds per nm², for the two new faces together.", "The slab is bare and stoichiometric. A learned potential (PET-OMat) chose its cut and starting positions, from which r²SCAN relaxed it, with its middle held. A reconstruction may have been missed.", "The remaining notes are on the crystal's structure and ground state.", "The gap in r²SCAN is typically 20 to 30% too narrow, by our tests."], "caution": "Some of these results are doubtful; see the notes after them.", "structure": {"cell": {"a": 13.786, "b": 6.624, "c": 10.148, "beta": 131.63}, "sites": [["Zr", "4i", 0.0569, 0, 0.4021], ["Zr", "4i", 0.3157, 0, 0.8643], ["P", "4i", 0.1702, 0, 0.0422], ["P", "4i", 0.4072, 0, 0.6648], ["O", "4i", 0.0341, 0, 0.8576], ["O", "4i", 0.1138, 0, 0.656], ["O", "4i", 0.2673, 0, 0.5972], ["O", "4i", 0.2727, 0, 0.0243], ["O", "4i", 0.4842, 0, 0.8661], ["O", "8j", 0.0701, 0.3116, 0.3953], ["O", "8j", 0.1851, 0.1892, 0.1409]], "relaxed_in": "r²SCAN", "starting_structure": "a calculated one from the Materials Project", "slab": {"atoms": 78, "thickness_A": 20.7, "surface_cell": {"a": 6.62, "b": 8.28, "gamma": 113.6}}}, "values": {"surface_energy_J_per_m2": 0.73, "ionisation_energy_eV": 8.18, "electron_affinity_eV": 3.3, "ionisation_energy_hse06_eV": 9.03, "electron_affinity_hse06_eV": 2.98, "gap_at_face_eV": 4.34, "filled_surface_states_above_valence_top_eV": 0.54, "tensile_surface_stress_averaged_over_directions_N_per_m": 1.5, "outer_atoms_move_out_from_slab_middle_A": {"O": -0.03}}, "ground_state": {"method": "r²SCAN", "program": "dft", "energy_above_hull_meV_per_atom": 0, "magnetic_order": "none"}, "notes_on_the_results": {"notes": ["Relaxing forms new P–O bonds of 1.67 Å in place of severed ones.", "It moves P atoms by up to 1.3 Å, so the values are of a face that has rearranged, and may no longer end as it was cut."]}, "run_times": {"this_property": ["The learned potential PET-OMat, first guess at the structure, which DFT may not use (26 atoms): 15 s on 4 vCPUs (Intel Xeon).", "The learned potential PET-OMat, screening and relaxations of candidate slabs, 4 runs: from 3.6 min (at most 128 atoms, 1 face) to 12 min (at most 128 atoms, 13 faces) on 16 vCPUs, summing to 25 min.", "r²SCAN relaxation in a fixed cell (78 atoms, 6 k-points, cell with vacuum, 5 steps): 2.3 min on 4 vCPUs (Intel Xeon Platinum 8488C).", "r²SCAN single point, 3 runs: from 11 s (26 atoms, 4×4×4 k-mesh) to 78 s (78 atoms, 8 k-points, cell with vacuum) on 4 vCPUs, summing to 1.7 min.", "r²SCAN relaxation in a fixed cell, 5 runs (cell with vacuum): from 28 s (52 atoms, 9 k-points, 6 steps) to 47 s (104 atoms, 6 k-points, 6 steps) on 16 vCPUs (Intel Xeon), summing to 3.1 min.", "r²SCAN single point, 7 runs: from 14 s (26 atoms, 4×4×4 k-mesh) to 58 s (104 atoms, 8 k-points, cell with vacuum) on 16 vCPUs (Intel Xeon), summing to 3.3 min.", "r²SCAN single point, 2 runs (52 atoms, 4 k-points, cell with vacuum): 26 to 30 s each on 4 vCPUs (Intel Xeon).", "r²SCAN single point with band energies, 3 runs (cell with vacuum): from 63 s (78 atoms, 16 k-points, bands at 13 k-points) to 85 s (104 atoms, 8 k-points, bands at 14 k-points) on 16 vCPUs (Intel Xeon), summing to 3.6 min.", "r²SCAN single point with band energies, 2 runs (26 atoms, bands at 1 k-point): 11 s (18 k-points) and 14 s (24 k-points) on 4 vCPUs (Intel Xeon).", "HSE06 single point with band energies (26 atoms, 18 k-points, bands at 3 k-points): 23 s on 16 vCPUs (AMD EPYC).", "HSE06 single point, 3 runs (4 k-points, cell with vacuum): from 41 s (52 atoms) to 1.9 min (78 atoms) on 16 vCPUs (Intel Xeon), summing to 3.5 min.", "Together these used 11 vCPU-hours.", "These runs were for 3 cuts of its faces together."]}}